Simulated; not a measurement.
{"formula": "NbCoAl2", "space_group": "P4/mmm", "property": "relaxed structure and formation energy", "method": {"name": "r²SCAN", "program": "dft", "known_error": "On magnetic metals in our tests, it missed measured formation enthalpies by 0.08 eV per atom and volumes by 2% on average. Its competing phases and elements may have used any of our builds. Put on one zero, their energies agreed within 0.13 meV per atom in nine of ten, but about one magnetic run in fifty ended in another state."}, "notes": ["A learned potential took the relaxation's first steps, and DFT finished it. No distortion of lower symmetry was looked for, except any that an order of spins or orbitals brings, so the crystal may be unstable against one.", "The hull is built from a list of measured and predicted phases of these elements, in the same method. Most of those were relaxed by a learned potential and then loosely by DFT, which in a few left the potential's cell as it was.", "In our tests the cohesive energies of 22 transition metals missed by 0.4 eV per atom on average, and a compound carries its elements' errors in proportion.", "The states at the Fermi level are averaged over about 0.1 eV.", "The formation energy is relative to bcc Nb, ferromagnetic fcc Co (lower in r²SCAN than its usual form) and fcc Al.", "Our list of phases has no other structure of this formula, so none was compared.", "r²SCAN puts the magnetic metals Cr, Fe and Co too low in energy beside many of their compounds, so one that has been made can seem unstable, most of all where that element is among its competing phases. In our tests, the formation energies of CoSb, Co₂P, Zr₂Co, HfCo₂, FeGe, FeSi and Cr₃Si lay about 0.1 to 0.2 eV per atom above measured ones, but those of Pt's alloys with Cr or Fe (CrPt₃, FePt, FePt₃ and Fe₃Pt) lay about as far below.", "r²SCAN can give a metal moments that are too large, or that the real one lacks, and can choose the wrong order."], "structure": {"cell": {"a": 2.867, "c": 6.814}, "sites": [["Nb", "1a", 0, 0, 0], ["Co", "1b", 0, 0, 0.5], ["Al", "2h", 0.5, 0.5, 0.2984]], "relaxed_in": "r²SCAN", "before_relaxation": {"source": "a calculated one from the Alexandria database", "space_group": "P4/mmm", "cell": {"a": 2.873, "c": 6.866}, "sites": [["Nb", "1a", 0, 0, 0], ["Co", "1b", 0, 0, 0.5], ["Al", "2h", 0.5, 0.5, 0.2961]]}}, "values": {"formation_energy_eV_per_atom": -0.462, "energy_above_hull_meV_per_atom": 27, "cohesive_energy_eV_per_atom": 5.05, "band_gap_eV": 0.0, "states_at_fermi_level_per_eV_per_atom": 0.39, "unenhanced_sommerfeld_coefficient_mJ_per_K2_per_mol_of_atoms": 0.92, "density_g_per_cm3": 6.1, "volume_Å3_per_atom": 14.0, "magnetic_order": "antiferromagnetic", "kind_of_order_is_decided_in_this_method": true, "net_moment_μB_per_formula_unit": 0.0, "dimensions_of_bonding": 3, "is_polar": false, "nearest_neighbours_Å": {"Co–Al": 2.45, "Nb–Nb": 2.87}, "neighbours": {"Nb": "4 Nb at 2.87 Å and 8 Al at 2.87 Å [cuboctahedron]", "Co": "8 Al at 2.45 Å [cube]", "Al": "4 Co at 2.45 Å, 5 Al (1 at 2.75 and 4 at 2.87 Å) and 4 Nb at 2.87 Å"}, "shortest_distances_of_other_pairs_Å": {"Co–Co": 2.87, "Nb–Co": 3.41}, "lowest_mixture_of_other_formulas": [{"formula": "Nb2CoAl3", "space_group": "P6_3/mmc", "share_of_atoms": 0.75, "formation_energy_eV_per_atom": -0.472, "structure_is_by_analogy": true}, {"formula": "CoAl", "space_group": "Pm-3m", "share_of_atoms": 0.25, "formation_energy_eV_per_atom": -0.537, "structure_is_from": "the Materials Project"}], "energy_above_that_mixture_meV_per_atom": 27}, "run_times": {"relaxation_and_ground_state": ["The learned potential PET-OMat, first guess at the structure, which DFT may not use (4 atoms): 7 s on 4 vCPUs (AMD EPYC).", "r²SCAN single point, 9 runs: from 6 s (4 atoms, 768 k-points, light settings) to 22 s (16 atoms, 196 k-points, spin-polarised, light settings) on 4 vCPUs (AMD EPYC), summing to 1.8 min.", "r²SCAN single point, 3 runs (spin-polarised): from 11 s (8 atoms, 720 k-points) to 21 s (8 atoms, 1,944 k-points) on 16 vCPUs (AMD EPYC), summing to 48 s.", "r²SCAN relaxation (4 atoms, 648 k-points, spin-polarised, 6 steps): 14 s on 4 vCPUs (AMD EPYC).", "r²SCAN relaxation, 4 runs (spin-polarised): from 11 s (8 atoms, 360 k-points, 6 steps) to 22 s (8 atoms, 1,944 k-points, 4 steps) on 16 vCPUs (AMD EPYC), summing to 61 s.", "r²SCAN single point, 2 runs (8 atoms, spin-polarised, light settings): 20 s (384 k-points) and 21 s (400 k-points) on 4 vCPUs (AMD EPYC).", "r²SCAN single point with band energies (8 atoms, 1,944 k-points, bands at 213 k-points, spin-polarised): 17 s on 16 vCPUs (AMD EPYC).", "Together these used 45 vCPU-minutes."]}}